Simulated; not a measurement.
{"series": "ZrO2 with n Ce on cation sites, in a cell of 32 formula units, stress-free", "what_changes": "the number n", "about": "These values are gathered from the members' own records, and the series may have further members that aren't given here. A pair of members is compared in the methods that have both. The methods disagree on it if two put it in opposite orders, each by more than any stated margin, and it's otherwise too close to tell if one is within that margin. Signs are counted likewise. A percentage is null where the mean size is within the margin. Agreement between methods doesn't show that they're right.", "quantities": [{"quantity": "the monoclinic (P2₁/c) phase's energy over the polar phase's, in meV per formula unit", "methods_and_checks": ["DFT, from structures that the learned potential PET-MAD proposed. Each semilocal functional has its own relaxations, and any other method is a single point on those of r²SCAN+rVV10. The nearest checks against measurements follow, for r²SCAN+rVV10. The tetragonal phase's energy over the monoclinic's at 0 K, against the heats of that change in hot HfO2 and ZrO2: 28% too high on 2 values (mark 30%); the change is 98% off. This missed our marks. Whether the dopants with which one lab found a high remanent polarisation (Y, La, Sr, Ba, Nd, Sm and Er) favour polar over monoclinic HfO2, at 6.25%, more than those with a low one (Al, Ga, In, Mg, Co and Ni): 42 of 42 pairs go the right way. This met our marks. The order within either group wasn't tested. Which way HfO2's phases move with more Y, Sr, Ba, Mg or Ce, against experiment: 5 of 6 go the right way. This met our marks. The wrong one is Mg's."], "members": [{"member": "n = 0 (Zr32O64)", "r²SCAN+rVV10": -34.2, "r²SCAN": -50.4, "PBEsol": -52.7, "LDA": -39.5, "HSE06": -62.7, "RPA@r²SCAN": -39.3}, {"member": "n = 1 (Zr31CeO64)", "r²SCAN+rVV10": -27.6, "r²SCAN": -43.8, "PBEsol": -46.3, "LDA": -32.6, "HSE06": -55.7}, {"member": "n = 2 (Zr30Ce2O64)", "r²SCAN+rVV10": -20.3, "r²SCAN": -36.8, "PBEsol": -39.4, "LDA": -25.1, "HSE06": -49.5}, {"member": "n = 3 (Zr29Ce3O64)", "r²SCAN+rVV10": -13.4, "r²SCAN": -30.5, "PBEsol": -33.0, "LDA": -17.9, "HSE06": -43.4}, {"member": "n = 4 (Zr28Ce4O64)", "r²SCAN+rVV10": -7.3, "r²SCAN": -25.3, "PBEsol": -27.6, "LDA": -11.8, "HSE06": -42.7}, {"member": "n = 6 (Zr26Ce6O64)", "note": "No value, as the monoclinic phase distorted past our own limits for counting it as that phase."}, {"member": "n = 8 (Zr24Ce8O64)", "note": "No value, as the monoclinic phase distorted past our own limits for counting it as that phase."}, {"member": "n = 12 (Zr20Ce12O64)", "note": "No value, as the polar phase relaxed to a structure nearer to the tetragonal phase."}], "agreement": {"margin": 2.0, "all methods": {"on_each_member's_sign": {"agree": 5, "disagree": 0}, "on_each_pair's_order": {"agree": 9, "disagree": 0, "too_close_to_tell": 1}}, "r²SCAN against r²SCAN+rVV10": {"on_each_member's_sign": {"agree": 5, "disagree": 0}, "on_each_pair's_order": {"agree": 10, "disagree": 0}, "mean_difference": -16.8, "mean_absolute_difference_as_percent_of_the_mean_size": 81.7, "mean_absolute_difference_in_changes_between_members_as_percent_of_their_mean_size": 6.6}, "PBEsol against r²SCAN+rVV10": {"on_each_member's_sign": {"agree": 5, "disagree": 0}, "on_each_pair's_order": {"agree": 10, "disagree": 0}, "mean_difference": -19.2, "mean_absolute_difference_as_percent_of_the_mean_size": 93.6, "mean_absolute_difference_in_changes_between_members_as_percent_of_their_mean_size": 6.6}, "LDA against r²SCAN+rVV10": {"on_each_member's_sign": {"agree": 5, "disagree": 0}, "on_each_pair's_order": {"agree": 10, "disagree": 0}, "mean_difference": -4.82, "mean_absolute_difference_as_percent_of_the_mean_size": 23.4, "mean_absolute_difference_in_changes_between_members_as_percent_of_their_mean_size": 3.1}, "HSE06 against r²SCAN+rVV10": {"on_each_member's_sign": {"agree": 5, "disagree": 0}, "on_each_pair's_order": {"agree": 9, "disagree": 0, "too_close_to_tell": 1}, "mean_difference": -30.2, "mean_absolute_difference_as_percent_of_the_mean_size": 147.1, "mean_absolute_difference_in_changes_between_members_as_percent_of_their_mean_size": 23.7}}}, {"quantity": "the tetragonal (P4₂/nmc) phase's energy over the polar phase's, in meV per formula unit", "methods_and_checks": ["DFT, from structures that the learned potential PET-MAD proposed. Each semilocal functional has its own relaxations, and any other method is a single point on those of r²SCAN+rVV10. The nearest checks against measurements follow, for r²SCAN+rVV10. The tetragonal phase's energy over the monoclinic's at 0 K, against the heats of that change in hot HfO2 and ZrO2: 28% too high on 2 values (mark 30%); the change is 98% off. This missed our marks. Whether the dopants with which one lab found a high remanent polarisation (Y, La, Sr, Ba, Nd, Sm and Er) favour polar over monoclinic HfO2, at 6.25%, more than those with a low one (Al, Ga, In, Mg, Co and Ni): 42 of 42 pairs go the right way. This met our marks. The order within either group wasn't tested. Which way HfO2's phases move with more Y, Sr, Ba, Mg or Ce, against experiment: 5 of 6 go the right way. This met our marks. The wrong one is Mg's."], "members": [{"member": "n = 0 (Zr32O64)", "r²SCAN+rVV10": 26.8, "r²SCAN": 30.4, "PBEsol": 26.0, "LDA": 10.1, "HSE06": 31.7, "RPA@r²SCAN": 24.3}, {"member": "n = 1 (Zr31CeO64)", "r²SCAN+rVV10": 21.2, "r²SCAN": 25.3, "PBEsol": 19.7, "HSE06": 26.7}, {"member": "n = 2 (Zr30Ce2O64)", "r²SCAN+rVV10": 16.4, "r²SCAN": 21.1, "PBEsol": 14.2, "LDA": -3.9, "HSE06": 22.5}, {"member": "n = 3 (Zr29Ce3O64)", "r²SCAN+rVV10": 8.2, "r²SCAN": 13.7, "PBEsol": 5.7, "LDA": -13.7, "HSE06": 15.6}, {"member": "n = 4 (Zr28Ce4O64)", "r²SCAN+rVV10": 7.2, "r²SCAN": 13.2, "PBEsol": 4.1, "LDA": -16.1, "HSE06": 14.8}, {"member": "n = 6 (Zr26Ce6O64)", "r²SCAN+rVV10": -7.9, "r²SCAN": -1.2, "PBEsol": -10.8, "LDA": -30.9}, {"member": "n = 8 (Zr24Ce8O64)", "note": "The polar phase isn't kept in LDA. Its own record lists a doubt. The cell that is listed as the polar phase is strongly distorted, and lies 29% of the way to the tetragonal phase.", "r²SCAN": -10.1, "PBEsol": -19.5, "HSE06": -6.6}, {"member": "n = 12 (Zr20Ce12O64)", "note": "No value, as the polar phase relaxed to a structure nearer to the tetragonal phase."}]}, {"quantity": "the polar phase's gap, in eV", "methods_and_checks": ["DFT, from structures that the learned potential PET-MAD proposed. Each semilocal functional has its own relaxations, and any other method is a single point on those of r²SCAN+rVV10. The gap counts a defect's level. The nearest checks against measurements follow. The HSE06 gap, against a film of Hf0.5Zr0.5O2: 6% too high on 1 value (mark 10%). This met our marks."], "members": [{"member": "n = 0 (Zr32O64)", "r²SCAN+rVV10": 4.4, "r²SCAN": 4.4, "PBEsol": 3.87, "LDA": 3.9, "HSE06": 5.52, "G₀W₀@r²SCAN": 5.76}, {"member": "n = 1 (Zr31CeO64)", "r²SCAN+rVV10": 2.41, "r²SCAN": 2.36, "PBEsol": 2.13, "LDA": 2.19, "HSE06": 4.03}, {"member": "n = 2 (Zr30Ce2O64)", "r²SCAN+rVV10": 2.38, "r²SCAN": 2.33, "PBEsol": 2.1, "LDA": 2.15, "HSE06": 3.99}, {"member": "n = 3 (Zr29Ce3O64)", "r²SCAN+rVV10": 2.34, "r²SCAN": 2.3, "PBEsol": 2.06, "LDA": 2.12, "HSE06": 3.94}, {"member": "n = 4 (Zr28Ce4O64)", "r²SCAN+rVV10": 2.3, "r²SCAN": 2.27, "PBEsol": 2.03, "LDA": 2.08, "HSE06": 3.87}, {"member": "n = 6 (Zr26Ce6O64)", "r²SCAN+rVV10": 2.24, "r²SCAN": 2.21, "PBEsol": 1.98, "LDA": 2.03, "HSE06": 3.79}, {"member": "n = 8 (Zr24Ce8O64)", "note": "The polar phase isn't kept in LDA. Its own record lists a doubt. The cell that is listed as the polar phase is strongly distorted, and lies 29% of the way to the tetragonal phase.", "r²SCAN+rVV10": 2.24, "r²SCAN": 2.21, "PBEsol": 1.98, "HSE06": 3.76}, {"member": "n = 12 (Zr20Ce12O64)", "note": "No value, as the polar phase relaxed to a structure nearer to the tetragonal phase."}], "agreement": {"margin": 0.03, "all methods": {"on_each_member's_sign": {"agree": 7, "disagree": 0}, "on_each_pair's_order": {"agree": 17, "disagree": 0, "too_close_to_tell": 4}}, "r²SCAN against r²SCAN+rVV10": {"on_each_member's_sign": {"agree": 7, "disagree": 0}, "on_each_pair's_order": {"agree": 17, "disagree": 0, "too_close_to_tell": 4}, "mean_difference": -0.0329, "mean_absolute_difference_as_percent_of_the_mean_size": 1.3, "mean_absolute_difference_in_changes_between_members_as_percent_of_their_mean_size": 2.9}, "PBEsol against r²SCAN+rVV10": {"on_each_member's_sign": {"agree": 7, "disagree": 0}, "on_each_pair's_order": {"agree": 18, "disagree": 0, "too_close_to_tell": 3}, "mean_difference": -0.309, "mean_absolute_difference_as_percent_of_the_mean_size": 11.8, "mean_absolute_difference_in_changes_between_members_as_percent_of_their_mean_size": 12.5}, "HSE06 against r²SCAN+rVV10": {"on_each_member's_sign": {"agree": 7, "disagree": 0}, "on_each_pair's_order": {"agree": 19, "disagree": 0, "too_close_to_tell": 2}, "mean_difference": 1.51, "mean_absolute_difference_as_percent_of_the_mean_size": 57.8, "mean_absolute_difference_in_changes_between_members_as_percent_of_their_mean_size": 25.1}, "LDA against r²SCAN+rVV10": {"on_each_member's_sign": {"agree": 6, "disagree": 0}, "on_each_pair's_order": {"agree": 13, "disagree": 0, "too_close_to_tell": 2}, "mean_difference": -0.267, "mean_absolute_difference_as_percent_of_the_mean_size": 10.0, "mean_absolute_difference_in_changes_between_members_as_percent_of_their_mean_size": 13.2}}}, {"quantity": "the barrier to uniform reversal by the tetragonal structure, in meV per formula unit", "methods_and_checks": ["DFT, from structures that the learned potential PET-MAD proposed. Each semilocal functional has its own relaxations, and any other method is a single point on those of r²SCAN+rVV10. A barrier is its top over the starting state, so it leaves out the larger climb from any lower structure on the way. Barriers have no measured values. The nearest checks against measurements follow, for r²SCAN+rVV10. The steepest slope of a uniform reversal's energy against its polarisation, on the route where it's least, against the coercive fields along c of (111) HfO2 films with Ce, Y or Zr: 7.7 times as large on 5 values (mark 50%). This missed our marks. Films switch by nuclei and moving walls."], "members": [{"member": "n = 0 (Zr32O64)", "r²SCAN+rVV10": 42.2, "r²SCAN": 40.8, "PBEsol": 41.5, "LDA": 39.0, "HSE06": 41.1, "RPA@r²SCAN": 45.6}, {"member": "n = 1 (Zr31CeO64)", "r²SCAN+rVV10": 36.7, "r²SCAN": 35.7, "PBEsol": 35.6, "LDA": 32.4, "HSE06": 35.9}, {"member": "n = 2 (Zr30Ce2O64)", "r²SCAN+rVV10": 33.1, "r²SCAN": 32.5, "PBEsol": 31.5, "LDA": 27.9, "HSE06": 32.2}, {"member": "n = 3 (Zr29Ce3O64)", "r²SCAN+rVV10": 27.1, "r²SCAN": 26.7, "PBEsol": 25.4, "LDA": 22.2, "HSE06": 26.8}, {"member": "n = 4 (Zr28Ce4O64)", "r²SCAN+rVV10": 24.3, "r²SCAN": 24.5, "PBEsol": 22.3, "LDA": 18.5, "HSE06": 24.3}, {"member": "n = 6 (Zr26Ce6O64)", "r²SCAN+rVV10": 9.5, "r²SCAN": 10.4, "PBEsol": 8.0, "LDA": 3.7, "HSE06": 10.7}, {"member": "n = 8 (Zr24Ce8O64)", "note": "The polar phase isn't kept in LDA. Its own record lists a doubt. The cell that is listed as the polar phase is strongly distorted, and lies 29% of the way to the tetragonal phase. In r²SCAN+rVV10 the band by the tetragonal structure passes through a structure 14 meV per formula unit below both polar states. The barrier that is given counts from the start, and the climb out of that structure is larger.", "r²SCAN": 4.3, "PBEsol": 1.2, "HSE06": 4.0}, {"member": "n = 12 (Zr20Ce12O64)", "note": "No value, as the polar phase relaxed to a structure nearer to the tetragonal phase."}]}, {"quantity": "the barrier to uniform reversal across the cation planes, in meV per formula unit", "methods_and_checks": ["DFT, from structures that the learned potential PET-MAD proposed. Each semilocal functional has its own relaxations, and any other method is a single point on those of r²SCAN+rVV10. A barrier is its top over the starting state, so it leaves out the larger climb from any lower structure on the way. Barriers have no measured values. The nearest checks against measurements follow, for r²SCAN+rVV10. The steepest slope of a uniform reversal's energy against its polarisation, on the route where it's least, against the coercive fields along c of (111) HfO2 films with Ce, Y or Zr: 7.7 times as large on 5 values (mark 50%). This missed our marks. Films switch by nuclei and moving walls."], "members": [{"member": "n = 0 (Zr32O64)", "r²SCAN+rVV10": 129.1, "r²SCAN": 142.4, "PBEsol": 134.8, "LDA": 130.7, "HSE06": 163.8, "RPA@r²SCAN": 144.0}, {"member": "n = 1 (Zr31CeO64)", "r²SCAN+rVV10": 128.7, "r²SCAN": 141.8, "PBEsol": 134.4, "LDA": 130.8, "HSE06": 162.9}, {"member": "n = 2 (Zr30Ce2O64)", "r²SCAN+rVV10": 129.2, "r²SCAN": 142.1, "PBEsol": 134.6, "LDA": 131.5, "HSE06": 162.8}, {"member": "n = 3 (Zr29Ce3O64)", "r²SCAN+rVV10": 129.2, "r²SCAN": 142.1, "PBEsol": 134.3, "LDA": 131.8, "HSE06": 162.8}, {"member": "n = 4 (Zr28Ce4O64)", "r²SCAN+rVV10": 129.2, "r²SCAN": 141.9, "PBEsol": 135.1, "LDA": 133.5, "HSE06": 162.0}, {"member": "n = 6 (Zr26Ce6O64)", "r²SCAN+rVV10": 120.7, "r²SCAN": 133.0, "PBEsol": 126.7, "LDA": 126.4, "HSE06": 153.0}, {"member": "n = 8 (Zr24Ce8O64)", "note": "No value, as the reversed state relaxed to a structure nearer to the tetragonal phase."}, {"member": "n = 12 (Zr20Ce12O64)", "note": "No value, as the polar phase relaxed to a structure nearer to the tetragonal phase."}], "agreement": {"margin": 2.0, "all methods": {"on_each_member's_sign": {"agree": 6, "disagree": 0}, "on_each_pair's_order": {"agree": 5, "disagree": 0, "too_close_to_tell": 10}}, "r²SCAN against r²SCAN+rVV10": {"on_each_member's_sign": {"agree": 6, "disagree": 0}, "on_each_pair's_order": {"agree": 5, "disagree": 0, "too_close_to_tell": 10}, "mean_difference": 12.9, "mean_absolute_difference_as_percent_of_the_mean_size": 10.1, "mean_absolute_difference_in_changes_between_members_as_percent_of_their_mean_size": 14.1}, "PBEsol against r²SCAN+rVV10": {"on_each_member's_sign": {"agree": 6, "disagree": 0}, "on_each_pair's_order": {"agree": 5, "disagree": 0, "too_close_to_tell": 10}, "mean_difference": 5.63, "mean_absolute_difference_as_percent_of_the_mean_size": 4.4, "mean_absolute_difference_in_changes_between_members_as_percent_of_their_mean_size": 13.6}, "LDA against r²SCAN+rVV10": {"on_each_member's_sign": {"agree": 6, "disagree": 0}, "on_each_pair's_order": {"agree": 5, "disagree": 0, "too_close_to_tell": 10}, "mean_difference": 3.1, "mean_absolute_difference_as_percent_of_the_mean_size": 2.4, "mean_absolute_difference_in_changes_between_members_as_percent_of_their_mean_size": 62.1}, "HSE06 against r²SCAN+rVV10": {"on_each_member's_sign": {"agree": 6, "disagree": 0}, "on_each_pair's_order": {"agree": 5, "disagree": 0, "too_close_to_tell": 10}, "mean_difference": 33.5, "mean_absolute_difference_as_percent_of_the_mean_size": 26.3, "mean_absolute_difference_in_changes_between_members_as_percent_of_their_mean_size": 36.7}}}, {"quantity": "the barrier on the lowest free path found, in meV per formula unit", "methods_and_checks": ["DFT, from structures that the learned potential PET-MAD proposed. Each semilocal functional has its own relaxations, and any other method is a single point on those of r²SCAN+rVV10. A barrier is its top over the starting state, so it leaves out the larger climb from any lower structure on the way. On a free path the rows of atoms needn't reverse in step, so its barrier depends on the cell's size. The main method is r²SCAN+rVV10. The other methods have only the saddle that is highest in the main one. Barriers have no measured values. The nearest checks against measurements follow, for r²SCAN+rVV10. The steepest slope of a uniform reversal's energy against its polarisation, on the route where it's least, against the coercive fields along c of (111) HfO2 films with Ce, Y or Zr: 7.7 times as large on 5 values (mark 50%). This missed our marks. Films switch by nuclei and moving walls."], "members": [{"member": "n = 0 (Zr32O64)", "note": "Its rows are in step at its top.", "r²SCAN+rVV10": 42.2, "r²SCAN": 40.8, "PBEsol": 41.6, "LDA": 38.3, "HSE06": 40.9}, {"member": "n = 1 (Zr31CeO64)", "r²SCAN": 35.3, "PBEsol": 34.7, "LDA": 30.2, "HSE06": 34.9}, {"member": "n = 2 (Zr30Ce2O64)", "r²SCAN+rVV10": 31.3, "r²SCAN": 30.8, "PBEsol": 29.8, "LDA": 25.8, "HSE06": 30.6}, {"member": "n = 3 (Zr29Ce3O64)", "r²SCAN+rVV10": 24.2, "r²SCAN": 24.3, "PBEsol": 22.6, "LDA": 17.7, "HSE06": 24.6}, {"member": "n = 4 (Zr28Ce4O64)", "r²SCAN+rVV10": 22.0, "r²SCAN": 22.5, "PBEsol": 19.9, "LDA": 14.7, "HSE06": 22.3}, {"member": "n = 6 (Zr26Ce6O64)", "r²SCAN+rVV10": 7.5, "r²SCAN": 8.7, "PBEsol": 5.7, "LDA": 1.6, "HSE06": 9.2}, {"member": "n = 8 (Zr24Ce8O64)", "note": "The polar phase isn't kept in LDA. Its rows are in step at its top. Not every route had a reversed state to search towards. Its own record lists a doubt. The cell that is listed as the polar phase is strongly distorted, and lies 29% of the way to the tetragonal phase.", "r²SCAN": 2.9, "PBEsol": 0.3, "HSE06": 3.2}, {"member": "n = 12 (Zr20Ce12O64)", "note": "No value, as the polar phase relaxed to a structure nearer to the tetragonal phase."}]}, {"quantity": "the polarisation that reverses by the tetragonal structure, in μC/cm²", "methods_and_checks": ["DFT, from structures that the learned potential PET-MAD proposed. Each semilocal functional has its own relaxations, and any other method is a single point on those of r²SCAN+rVV10. The nearest checks against measurements follow, for r²SCAN+rVV10. The polarisation by the tetragonal route, against spontaneous ones inferred from Y-doped HfO2 films: 12% off on 3 values (mark 20%). This met our marks. That polarisation, against √3 times the remanent one of (111) HfO2 films with Ce, Y or Zr: 2.1 times as large on 5 values (mark 20%); the changes are 46% off; 2 of 2 go the right way. This missed our marks. A remanent value counts only the part of a film that is polar and switches."], "members": [{"member": "n = 0 (Zr32O64)", "r²SCAN+rVV10": 53.7, "r²SCAN": 51.7, "PBEsol": 54.5, "LDA": 56.4}, {"member": "n = 1 (Zr31CeO64)", "r²SCAN+rVV10": 52.4, "r²SCAN": 50.3, "PBEsol": 53.0, "LDA": 54.9}, {"member": "n = 2 (Zr30Ce2O64)", "r²SCAN+rVV10": 51.0, "r²SCAN": 48.9, "PBEsol": 51.5, "LDA": 53.2}, {"member": "n = 3 (Zr29Ce3O64)", "r²SCAN+rVV10": 49.3, "r²SCAN": 47.2, "PBEsol": 49.7, "LDA": 51.2}, {"member": "n = 4 (Zr28Ce4O64)", "r²SCAN+rVV10": 47.7, "r²SCAN": 45.7, "PBEsol": 48.0, "LDA": 49.3}, {"member": "n = 6 (Zr26Ce6O64)", "r²SCAN+rVV10": 42.4, "r²SCAN": 40.7, "PBEsol": 42.0, "LDA": 41.1}, {"member": "n = 8 (Zr24Ce8O64)", "note": "The polar phase isn't kept in LDA. Its own record lists a doubt. The cell that is listed as the polar phase is strongly distorted, and lies 29% of the way to the tetragonal phase.", "r²SCAN": 35.1, "PBEsol": 34.2}, {"member": "n = 12 (Zr20Ce12O64)", "note": "No value, as the polar phase relaxed to a structure nearer to the tetragonal phase."}]}, {"quantity": "the polarisation that reverses across the cation planes, in μC/cm²", "methods_and_checks": ["DFT, from structures that the learned potential PET-MAD proposed. Each semilocal functional has its own relaxations, and any other method is a single point on those of r²SCAN+rVV10. The nearest checks against measurements follow, for r²SCAN+rVV10. The polarisation by the tetragonal route, against spontaneous ones inferred from Y-doped HfO2 films: 12% off on 3 values (mark 20%). This met our marks. That polarisation, against √3 times the remanent one of (111) HfO2 films with Ce, Y or Zr: 2.1 times as large on 5 values (mark 20%); the changes are 46% off; 2 of 2 go the right way. This missed our marks. A remanent value counts only the part of a film that is polar and switches."], "members": [{"member": "n = 0 (Zr32O64)", "r²SCAN+rVV10": 66.5, "r²SCAN": 67.8, "PBEsol": 66.2, "LDA": 66.1}, {"member": "n = 1 (Zr31CeO64)", "r²SCAN+rVV10": 67.2, "r²SCAN": 68.7, "PBEsol": 67.2, "LDA": 67.1}, {"member": "n = 2 (Zr30Ce2O64)", "r²SCAN+rVV10": 68.2, "r²SCAN": 69.7, "PBEsol": 68.2, "LDA": 68.3}, {"member": "n = 3 (Zr29Ce3O64)", "r²SCAN+rVV10": 69.7, "r²SCAN": 71.1, "PBEsol": 69.9, "LDA": 70.2}, {"member": "n = 4 (Zr28Ce4O64)", "r²SCAN+rVV10": 70.7, "r²SCAN": 72.1, "PBEsol": 71.0, "LDA": 71.6}, {"member": "n = 6 (Zr26Ce6O64)", "r²SCAN+rVV10": 74.6, "r²SCAN": 75.7, "PBEsol": 75.8, "LDA": 78.5}, {"member": "n = 8 (Zr24Ce8O64)", "note": "No value, as the reversed state relaxed to a structure nearer to the tetragonal phase."}, {"member": "n = 12 (Zr20Ce12O64)", "note": "No value, as the polar phase relaxed to a structure nearer to the tetragonal phase."}], "agreement": {"margin": 0.3, "all methods": {"on_each_member's_sign": {"agree": 6, "disagree": 0}, "on_each_pair's_order": {"agree": 15, "disagree": 0}}, "r²SCAN against r²SCAN+rVV10": {"on_each_member's_sign": {"agree": 6, "disagree": 0}, "on_each_pair's_order": {"agree": 15, "disagree": 0}, "mean_difference": 1.37, "mean_absolute_difference_as_percent_of_the_mean_size": 2.0, "mean_absolute_difference_in_changes_between_members_as_percent_of_their_mean_size": 5.0}, "PBEsol against r²SCAN+rVV10": {"on_each_member's_sign": {"agree": 6, "disagree": 0}, "on_each_pair's_order": {"agree": 15, "disagree": 0}, "mean_difference": 0.233, "mean_absolute_difference_as_percent_of_the_mean_size": 0.5, "mean_absolute_difference_in_changes_between_members_as_percent_of_their_mean_size": 16.4}, "LDA against r²SCAN+rVV10": {"on_each_member's_sign": {"agree": 6, "disagree": 0}, "on_each_pair's_order": {"agree": 15, "disagree": 0}, "mean_difference": 0.817, "mean_absolute_difference_as_percent_of_the_mean_size": 1.4, "mean_absolute_difference_in_changes_between_members_as_percent_of_their_mean_size": 47.4}}}]}